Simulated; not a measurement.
{"formula": "In2O3", "space_group": "Ia-3", "property": "point defect", "of": {"defect": "Zr on In's site", "site": ["In", "24d", 0.2839, 0, 0.25]}, "method": {"name": "HSE06 supercell at one k-point, with the atoms relaxed from where r²SCAN left them after a search in PBEsol, and corrected for its size, with r²SCAN's changes of energy in a larger supercell of 160 atoms", "program": "VASP 6.6.1, with our DFT code for the band gap and the permittivities, and pydefect 0.10.1 for the correction", "known_error": "Twenty donors' levels were 0.13 eV from measured ones on average, but the eight deeper than 0.1 eV were 0.3 off and the worst 1.2; those tests had no larger supercell and no relaxation in the hybrid."}, "notes": ["Where Zr has a partly filled d or f shell, its levels are less sure, since its starting structures and spins are r²SCAN's, and a hybrid too can misplace such a shell.", "A DX centre isn't ruled out, since the search has missed that deep state of charge −1 in other such donors. Only the nearest neighbours are listed, so longer bonds may be left out. An element's sites are numbered in the order in which the structure lists them.", "The remaining notes are on the crystal's structure and ground state.", "The gap of an oxide of Zn, Cd, In or tetravalent Sn in r²SCAN is often half the real one."], "caution": "Some of these results are doubtful; see the notes after them.", "structure": {"cell": {"a": 10.158}, "sites": [["In", "8a", 0, 0, 0], ["In", "24d", 0.2839, 0, 0.25], ["O", "48e", 0.0954, 0.1402, 0.6321]], "relaxed_in": "r²SCAN", "starting_structure": "a measured one from the Crystallography Open Database"}, "values": {"host_band_gap_eV": 2.6, "stable_charges": [1, 0], "transition_levels": [{"charges": "+1/0", "above_valence_band_eV": 2.57, "below_conduction_band_eV": 0.03, "kind": "shallow donor"}]}, "ground_state": {"method": "r²SCAN", "program": "our DFT code", "energy_above_hull_meV_per_atom": 0, "magnetic_order": "none"}, "notes_on_the_results": {"notes": ["Charges from +1 to −1 were calculated, in a supercell of 80 atoms whose images lie 10.2 Å apart. There, at one mean-value k-point, away from Γ, VASP relaxed 18 defect structures with PBEsol, and then, with r²SCAN, the best at each charge that the defect held. A relaxation stops, often at its first step in the second functional, once it is predicted to gain under 4 meV more in the first or 8 meV in the second, and that gain is counted. One that runs out of steps may have up to 50 meV left. The size correction (after Kumagai and Oba) uses a static permittivity of 10.5. Each of two sites of In had its own search through the charges. The numbers here are for the site In2, on which the defect costs least in r²SCAN, to within 0.05 eV, at a charge of +1.", "VASP then relaxed the perfect cell and two of the defect's structures in HSE06, on the same lattice. The perfect cell's atoms hardly moved. The valence-band top is the perfect cell's highest level, moved by r²SCAN's step from its k-point to the true top, and the gap of 2.6 eV is HSE06's by our DFT code.", "With r²SCAN, VASP also relaxed the states that are stable or nearly so in a larger supercell, of 160 atoms whose images lie 14.4 Å apart, and corrected them likewise. That changed their energies by −0.01 eV at +1. HSE06 wasn't run in that cell, and its energies at those charges are given the same changes.", "As the Fermi level rises through the gap, the defect's charge goes from +1 to 0. (+1/0) is shallow: no deeper state of its electron was found, and a hydrogen-like model with a calculated band mass of 0.21 free-electron masses binds it by roughly 0.026 eV. No negative state was found to be stable in the gap.", "Counting from the valence-band top, the study from r²SCAN's energies, in the same gap, has (+1/0) shallow, about 0.026 eV from the conduction-band bottom by a hydrogen-like model.", "At a charge of +1, it has 6 O at 2.06 to 2.19 Å, where In had 6 O at 2.14 to 2.22 Å.", "In HSE06 some of the charge is in a band at a charge of 0, so that state is left out.", "The defect's own relaxation in HSE06 gained 0.01 eV at +1.", "The levels on the other site are only for information, and are from r²SCAN's energies in the first supercell, counted from HSE06's valence-band top. On In1 it costs 0.20 eV more in mid-gap, and has (+1/0) shallow, about 0.026 eV from the conduction-band bottom by a hydrogen-like model.", "These further numbers aren't settled. A state at a charge of 0 isn't counted, since some of the charge is in a band. If it is counted, then by HSE06's own states, at +1 and 0, (+1/0) lies 0.68 eV inside the conduction band. The energy of so spread an electron depends on the cell. At its one k-point, the perfect crystal's lowest empty level lies 0.94 eV above the conduction-band bottom, and the electron gains up to 0.12 eV by exchange with itself.", "A shallow level's depth isn't the hybrid's own, since the model takes its mass and permittivity from the study in r²SCAN. HSE06 often makes so wide a gap too narrow, by a few tenths of an eV or, in the widest, by over 2 eV, so levels may lie further from one edge or both than is given, and one just inside the true gap may be missed."]}, "run_times": {"this_property": ["Our DFT code, r²SCAN single point (40 atoms, 3×3×3 k-mesh): 7 s on 4 vCPUs (AMD EPYC).", "Our DFT code, HSE06 single point with band energies (40 atoms, 3×3×3 k-mesh, bands at 4 k-points): 1.7 min on 32 vCPUs (AMD EPYC).", "Our DFT code, r²SCAN single point with band energies (40 atoms, 32 k-points, bands at 4 k-points): 18 s on 4 vCPUs (AMD EPYC).", "Our DFT code, r²SCAN DFPT Γ-point phonons, permittivity and Born charges with their ground state (40 atoms, 3×3×3 k-mesh, 3×3×3 k-mesh for the density and further k-points of its own for the field's response): 2.6 min on 16 vCPUs (AMD EPYC).", "pydefect, finite-size charge corrections, 18 runs: 2 to 3 s each on 4 vCPUs, summing to 37 s.", "Its runs, timed or not, include those on the perfect crystal, and the semilocal search for the defect's structures."]}}